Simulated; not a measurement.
{"formula": "KNaSnS3", "space_group": "Cmcm", "property": "electric field gradients and quadrupole couplings", "method": {"name": "r²SCAN+rVV10", "program": "dft", "known_error": "In our tests on 74 crystals, 83 quadrupole couplings of various elements lay typically 10% from the measured ones, and within 25% four times in five, though small ones can be far off."}, "notes": ["The gradients are for atoms at rest. Vzz is the tensor's principal value of largest size. A coupling is the size of eQVzz/h, for the isotope's tabulated quadrupole moment Q (Stone, IAEA, INDC(NDS)-0833, 2021). A site's number counts its element's sites in the structure's order.", "Spin–orbit coupling is left out, which can move the gradients at and beside Sn. In our tests it moved some heavy elements' by next to nothing, and Bi's in Bi₂Se₃ by over half.", "The remaining notes are on the crystal's structure and ground state.", "The gap in r²SCAN+rVV10 is typically 20 to 30% too narrow, by our tests."], "structure": {"cell": {"a": 3.962, "b": 14.507, "c": 11.17}, "sites": [["K", "4c", 0, 0.2591, 0.25], ["Na", "4a", 0, 0, 0], ["Sn", "4c", 0, 0.5448, 0.25], ["S", "4c", 0, 0.9365, 0.25], ["S", "8f", 0, 0.3683, 0.575]], "relaxed_in": "r²SCAN+rVV10", "starting_structure": "a calculated one from the Alexandria database"}, "values": {"sites": {"K": {"Vzz_1e21_V_per_m2": -0.35, "asymmetry": 0.66, "isotope": "39K", "quadrupole_coupling_size_MHz": 0.507, "highest_NQR_line_MHz": 0.271}, "Na": {"Vzz_1e21_V_per_m2": 0.77, "asymmetry": 0.43, "Vzz_axis": "towards a neighbouring S", "isotope": "23Na", "quadrupole_coupling_size_MHz": 1.94, "highest_NQR_line_MHz": 0.997}, "Sn": {"Vzz_1e21_V_per_m2": -19.6, "asymmetry": 0.42}, "S1": {"Vzz_1e21_V_per_m2": -13.4, "asymmetry": 0.77, "isotope": "33S", "quadrupole_coupling_size_MHz": 22.6, "highest_NQR_line_MHz": 12.4}, "S2": {"Vzz_1e21_V_per_m2": 17.3, "asymmetry": 0.07, "isotope": "33S", "quadrupole_coupling_size_MHz": 29.0, "highest_NQR_line_MHz": 14.5}}}, "ground_state": {"method": "r²SCAN+rVV10", "program": "dft", "energy_above_hull_meV_per_atom": 69, "magnetic_order": "none"}, "run_times": {"this_property": ["r²SCAN+rVV10 single point with electric field gradients (12 atoms, 144 k-points): 25 s on 4 vCPUs (Intel Xeon)."]}}